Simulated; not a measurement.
{"formula": "SrCa7Co6Fe2O24", "space_group": "Amm2", "property": "magnetic ground state among collinear orders", "method": {"name": "r²SCAN+U (U = 2.3 eV on Co and 2.5 eV on Fe)", "program": "dft", "known_error": "On oxides and halides with a U in our tests, it told rightly whether a magnet has a net moment or is an antiferromagnet in 158 of 184, missed measured ordered moments by 0.3 μB on average, and gave an order to 10 of 11 that really have none. Its competing phases and elements may have used any of our builds. Put on one zero, their energies agreed within 0.13 meV per atom in nine of ten, but about one magnetic run in fifty ended in another state."}, "notes": ["The moments are spins alone, and a site's is that within a sphere whose radius is about 0.4 of its atom's shortest bond.", "A label such as Co1 counts that element's sites, in the structure's order.", "The polarisation is averaged over about 0.1 eV."], "caution": "Some of these results are doubtful; see the notes after them.", "structure": {"cell": {"a": 7.472, "b": 10.606, "c": 10.806}, "sites": [["Sr", "2a", 0, 0, -0.0032], ["Ca", "2a", 0, 0, 0.4987], ["Ca", "2b", 0.5, 0, -0.0016], ["Ca", "2b", 0.5, 0, 0.4962], ["Ca", "4d", 0, 0.2476, 0.2416], ["Ca", "4e", 0.5, 0.2445, 0.2534], ["Co", "4c", 0.2518, 0, 0.7469], ["Co", "8f", 0.2512, 0.2487, 0.4979], ["Fe", "4c", 0.2507, 0, 0.2493], ["O", "2a", 0, 0, 0.2847], ["O", "2a", 0, 0, 0.7682], ["O", "2b", 0.5, 0, 0.2117], ["O", "2b", 0.5, 0, 0.7172], ["O", "4d", 0, 0.2467, 0.4554], ["O", "4e", 0.5, 0.2505, 0.5399], ["O", "8f", 0.2941, 0.1217, 0.3718], ["O", "8f", 0.2115, 0.1293, 0.6133], ["O", "8f", 0.2882, 0.1294, 0.8823], ["O", "8f", 0.2145, 0.1259, 0.1305]], "relaxed_in": "r²SCAN+U (U = 2.3 eV on Co and 2.5 eV on Fe)", "starting_structure": "a calculated one from the Materials Project"}, "values": {"magnetic_order": "ferrimagnetic", "kind_of_order_is_decided_in_this_method": false, "net_moment_μB_per_formula_unit": 18.0, "magnetisation_T": 0.49, "site_moments_μB": {"Co1": [2.82, -2.82], "Co2": 2.28, "Fe": [3.23, 3.19], "O5": -0.04, "O6": -0.04, "O8": [0.17, 0.06], "O9": [0.17, 0.05]}, "spin_polarisation_at_fermi_level_percent": 100, "whole_band_gap_of_the_insulating_spin_eV": 0.79, "list_of_orders": [{"order": "the ground state's order (spins opposed in all of the Co1–Co1 pairs at 3.72 Å, none of the Co2–Co2 pairs at 3.72 Å, none of the Fe–Fe pairs at 3.75 Å, all of the Co1–Co1 pairs at 3.75 Å and half of the Co1–Co2 pairs at 3.76 Å)", "energy_meV_per_magnetic_atom": -12.4}, {"order": "parallel spins", "energy_meV_per_magnetic_atom": 0}, {"order": "spins opposed in all of the Co1–Co1 pairs at 3.72 Å, all of the Co2–Co2 pairs at 3.72 Å, none of the Fe–Fe pairs at 3.75 Å, none of the Co1–Co1 pairs at 3.75 Å and none of the Co1–Co2 pairs at 3.76 Å", "energy_meV_per_magnetic_atom": 14.4}, {"order": "Co opposed to Fe", "energy_meV_per_magnetic_atom": 107}, {"order": "spins opposed in all of the Co1–Co1 pairs at 3.72 Å, all of the Co2–Co2 pairs at 3.72 Å, all of the Fe–Fe pairs at 3.75 Å, all of the Co1–Co1 pairs at 3.75 Å and all of the Co1–Co2 pairs at 3.76 Å", "energy_meV_per_magnetic_atom": 205}]}, "ground_state": {"method": "r²SCAN+U", "program": "dft", "energy_above_hull_meV_per_atom": 94}, "notes_on_the_results": {"notes": ["By their coarse meshes of k-points, the list's energies can be several meV off.", "The crystal's relaxation moved far from the starting structure.", "Spins are opposed in all of the Co1–Co1 pairs at 3.71 Å and in none of the Co2–Co2 pairs at 3.72 Å. The pairs that O bridges at over 140° are Co–O–Co at 3.71 to 3.80 Å (153 to 166°), 3/7 opposed; Fe–O–Fe at 3.73 Å (155°) and 3.75 Å (157°), all parallel; and Co–O–Fe at 3.76 Å (161°) and 3.81 Å (163°), all parallel.", "This is the lowest state found from 34 collinear starts. The list's distances and energies, per Co or Fe atom, are from rougher runs with fewer k-points, on the structure relaxed from parallel spins. With the two compared states relaxed and with the full k-points, this state lies 16.4 meV per Co or Fe atom below parallel spins. The list leaves out further states, from +16.2 up.", "In its magnetic order, a distortion shifts atoms by up to 0.02 Å, which is averaged out in the structure that is given. Before that averaging, half of Co1 has 6 O at 1.87 to 2.02 Å and half has 6 O at 1.89 to 2.03 Å.", "The electrons with a U may settle in several states, and this is the lowest that a search found in this cell.", "It is a half-metal, with its gap in the minority spin.", "The crystal comes out as a metal with its U, which suits insulators: a U favours moments, and an order of charges or orbitals that would open a gap can be missed."]}}